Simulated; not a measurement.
{"formula": "YCuOTe", "space_group": "P4/nmm", "property": "Bader charges", "method": {"name": "r²SCAN, with Bader's analysis of the density", "program": "our DFT code", "known_error": "In our tests on over 100 crystals, our DFT code's and VASP's mean charges of an element differed by 0.01 e in the median, and by about 0.3 e at most, in perchlorates, where our DFT code's match a calculation with all the electrons."}, "notes": ["A Bader charge is not an oxidation state: in a salt it's usually smaller, and in an alloy it also counts how the atoms share the space.", "Our own script averages the atoms' charges, and gives any maximum of the density on a bond between two like atoms of a non-metal or metalloid to those atoms.", "The values leave out spin–orbit coupling.", "The remaining notes are on the crystal's structure and ground state.", "r²SCAN puts Cu's and Ag's filled d levels too high, so such a compound's gap is typically 0.6 to 1.1 eV too narrow, and can close.", "With spin–orbit coupling a gap in r²SCAN is usually too narrow, so it needn't be nearer the real one than the gap without."], "values": {"mean_charges_e": {"Y": 2.14, "Cu": 0.24, "O": -1.44, "Te": -0.94}, "mean_basin_volumes_Å3": {"Y": 13.9, "Cu": 14.1, "O": 13.3, "Te": 33.1}}, "structure": {"origin_choice": 2, "cell": {"a": 3.982, "c": 9.391}, "sites": [["Y", "2c", 0.25, 0.25, 0.3862], ["Cu", "2a", 0.75, 0.25, 0], ["O", "2b", 0.75, 0.25, 0.5], ["Te", "2c", 0.25, 0.25, 0.8141]], "relaxed_in": "r²SCAN", "starting_structure": "a calculated one from the Open Quantum Materials Database"}, "ground_state": {"method": "r²SCAN", "program": "our DFT code", "energy_above_hull_meV_per_atom": 43, "magnetic_order": "none"}, "run_times": {"this_property": ["Our DFT code, r²SCAN single point with Bader charges (8 atoms, 256 k-points): 11 s on 4 vCPUs (AMD EPYC)."]}}